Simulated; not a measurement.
{"formula": "Rb4Y3UTe8", "space_group": "R-3m", "property": "band gap", "method": {"name": "HSE06, without phonons or spin–orbit coupling", "program": "dft", "known_error": "We have no test on such magnets, and in our tests on four magnetic dioxides of actinides HSE06 missed the measured gap by 0.3 eV on average."}, "notes": ["Whether the gap is direct is left open, since the calculated cell is nearly 4 copies of a smaller one, whose bands it folds together.", "Spin–orbit coupling, which is left out, splits the 5f bands of uranium, and may change this gap markedly.", "HSE06 with spin–orbit coupling isn't set up here for magnets.", "The remaining notes are on the crystal's structure and ground state.", "A partly filled 5f shell has several states in r²SCAN, and a calculation can end in one that is up to 0.1 eV per atom above the lowest, with another gap and another ranking of the magnetic orders.", "The ground state's moments on uranium are the spins alone, without the orbital moments that spin–orbit coupling brings. The real moments on uranium, and their order, may be quite different, or they may vanish.", "The ground state's two gaps alone don't show whether spin–orbit coupling has inverted the bands.", "r²SCAN+rVV10 can choose the wrong magnetic order, or give one to a crystal that really has none."], "caution": "Some of these results are doubtful; see the notes after them.", "values": {"band_gap_eV": 1.34, "gap_type": null, "least_direct_gap_eV": null, "band_gap_with_spin_orbit_eV": null}, "structure": {"cell": {"a": 9.048, "c": 25.314}, "sites": [["Rb", "3a", 0, 0, 0], ["Rb", "9e", 0.5, 0, 0], ["Y", "9d", 0.5, 0, 0.5], ["U", "3b", 0, 0, 0.5], ["Te", "6c", 0, 0, 0.2338], ["Te", "18h", 0.1634, 0.8366, 0.0986]], "relaxed_in": "r²SCAN+rVV10", "starting_structure": "a calculated one from the Alexandria database"}, "ground_state": {"method": "r²SCAN+rVV10", "program": "dft", "energy_above_hull_meV_per_atom": 2, "band_gap_eV": 0.4, "band_gap_with_spin_orbit_eV": 0.22, "magnetic_order": "ferromagnetic", "kind_of_order_is_decided_in_this_method": false}, "notes_on_the_results": {"notes": ["HSE06's state is the lower of two that were found with the d or f orbitals filled differently, by 2 meV per atom.", "The remaining notes are on the crystal's structure and ground state.", "The magnetic order is undecided, since the lowest states are too close to rank with confidence. The spins lie 9.0 Å or more apart and hardly couple, so they would be paramagnetic at all but the lowest temperatures."]}, "run_times": {"this_property": ["HSE06 single point with band energies (16 atoms, 16 k-points, bands at 2 k-points, spin-polarised): 5.5 min on 16 vCPUs (Intel Xeon).", "HSE06 single point with band energies (16 atoms, 16 k-points, bands at 2 k-points, spin-polarised): 1.9 min on 32 vCPUs (Intel Xeon).", "PBEsol+U single point, 3 runs (16 atoms, 9 k-points, spin-polarised): 12 to 99 s each on 4 vCPUs (Intel Xeon), summing to 2.4 min.", "PBEsol+U search for the lowest filling of the orbitals (16 atoms, 9 k-points, spin-polarised, light settings): 33 s on 4 vCPUs (Intel Xeon).", "Together these used 2.7 vCPU-hours."]}}